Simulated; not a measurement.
{"formula": "Ti4PtIn", "space_group": "C2/m", "property": "magnetic ground state among collinear orders", "method": {"name": "r²SCAN", "program": "dft", "known_error": "On metals with no moment on V to Ni or in an f shell in our tests, it told rightly whether a magnet has a net moment or is an antiferromagnet in 4 of 7, gave moments to 7 of 18 that have no magnetic order, and made weak magnets' moments several times too large. Its competing phases and elements may have used any of our builds. Put on one zero, their energies agreed within 0.13 meV per atom in nine of ten, but about one magnetic run in fifty ended in another state."}, "notes": ["The values leave out spin–orbit coupling."], "values": {"magnetic_order": "none", "kind_of_order_is_decided_in_this_method": true, "net_moment_μB_per_formula_unit": 0.0}, "structure": {"cell": {"a": 10.312, "b": 3.248, "c": 6.431, "beta": 107.89}, "sites": [["Ti", "4i", 0.3289, 0, 0.6781], ["Ti", "4i", 0.336, 0, 0.152], ["Pt", "2a", 0, 0, 0], ["In", "2c", 0, 0, 0.5]], "relaxed_in": "r²SCAN", "starting_structure": "a calculated one from the Alexandria database"}, "ground_state": {"method": "r²SCAN", "program": "dft", "energy_above_hull_meV_per_atom": 102}, "notes_on_the_results": {"notes": ["No lower state came from starting with parallel or opposed spins."]}}